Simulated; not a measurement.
{"formula": "Pt3Cu3Al2", "space_group": "Pmmm", "property": "relaxed structure and formation energy", "method": {"name": "r²SCAN", "program": "our DFT code", "known_error": "On alloys and other crystals with few anions or none in our tests, it missed measured formation enthalpies by 0.05 eV per atom and volumes by 1.5% on average. Its competing phases and elements may have used any of our builds. Put on one zero, their energies agreed within 0.13 meV per atom in nine of ten, but about one magnetic run in fifty ended in another state."}, "notes": ["A learned potential took the relaxation's first steps, and DFT finished it. No distortion of lower symmetry was looked for, except any that an order of spins or orbitals brings, so the crystal may be unstable against one.", "The values with spin–orbit coupling rest on a further run, with no atom moved. All the others leave it out. In our tests on six compounds, our DFT code and VASP differed by 0.01 eV per atom on average in the coupling's effect on the formation energy.", "The hull is built from a list of measured and predicted phases of these elements, in the same method. Most of those were relaxed by a learned potential and then loosely by DFT, which in a few left the potential's cell as it was.", "In our tests the cohesive energies of 22 transition metals missed by 0.4 eV per atom on average, and a compound carries its elements' errors in proportion.", "The states at the Fermi level are averaged over about 0.1 eV.", "A label such as Pt1 counts that element's sites, in the structure's order.", "The formation energy is relative to fcc Pt, fcc Cu and fcc Al.", "Our list of phases has no other structure of this formula, so none was compared."], "structure": {"cell": {"a": 3.854, "b": 3.923, "c": 7.097}, "sites": [["Pt", "1a", 0, 0, 0], ["Pt", "1c", 0, 0, 0.5], ["Pt", "1f", 0.5, 0.5, 0], ["Cu", "1h", 0.5, 0.5, 0.5], ["Cu", "2r", 0, 0.5, 0.2565], ["Al", "2s", 0.5, 0, 0.2483]], "relaxed_in": "r²SCAN", "before_relaxation": {"source": "a calculated one from the Alexandria database", "space_group": "Pmmm", "cell": {"a": 3.893, "b": 3.954, "c": 7.183}, "sites": [["Pt", "1a", 0, 0, 0], ["Pt", "1c", 0, 0, 0.5], ["Pt", "1f", 0.5, 0.5, 0], ["Cu", "1h", 0.5, 0.5, 0.5], ["Cu", "2r", 0, 0.5, 0.2559], ["Al", "2s", 0.5, 0, 0.2487]]}}, "values": {"formation_energy_eV_per_atom": -0.621, "energy_above_hull_meV_per_atom": 35, "cohesive_energy_eV_per_atom": 5.11, "band_gap_eV": 0.0, "states_at_fermi_level_per_eV_per_atom": 0.22, "unenhanced_sommerfeld_coefficient_mJ_per_K2_per_mol_of_atoms": 0.53, "density_g_per_cm3": 12.84, "volume_Å3_per_atom": 13.41, "magnetic_order": "none", "formation_energy_with_spin_orbit_eV_per_atom": -0.602, "band_gap_with_spin_orbit_eV": 0.0, "states_at_fermi_level_with_spin_orbit_per_eV_per_atom": 0.22, "dimensions_of_bonding": 3, "is_polar": false, "nearest_neighbours_Å": {"Cu–Cu": 2.59, "Pt–Al": 2.61, "Pt–Cu": 2.61}, "neighbours": {"Pt1": "4 Al at 2.61 Å, 4 Cu at 2.68 Å and 4 Pt at 2.75 Å [cuboctahedron]", "Pt2": "8 Cu (4 at 2.61 and 4 at 2.75 Å) and 4 Al at 2.63 Å [cuboctahedron]", "Pt3": "4 Al at 2.64 Å, 4 Cu at 2.65 Å and 4 Pt at 2.75 Å [cuboctahedron]", "Cu1": "4 Cu at 2.59 Å, 4 Al at 2.65 Å and 4 Pt at 2.75 Å [cuboctahedron]", "Cu2": "2 Cu at 2.59 Å, 6 Pt (2 at 2.61, 2 at 2.65 and 2 at 2.68 Å) and 4 Al at 2.75 Å [cuboctahedron]", "Al": "6 Pt (2 at 2.61, 2 at 2.63 and 2 at 2.64 Å) and 6 Cu (2 at 2.65 and 4 at 2.75 Å) [cuboctahedron]"}, "shortest_distances_of_other_pairs_Å": {"Al–Al": 3.52}, "lowest_mixture_of_other_formulas": [{"formula": "Pt2CuAl", "space_group": "I4/mmm", "share_of_atoms": 0.5, "formation_energy_eV_per_atom": -0.758, "structure_is_from": "Alexandria"}, {"formula": "PtAl", "space_group": "P2_13", "share_of_atoms": 0.25, "formation_energy_eV_per_atom": -1.11, "structure_is_from": "the Materials Project"}, {"formula": "Cu", "share_of_atoms": 0.25}], "energy_above_that_mixture_meV_per_atom": 35}, "notes_on_the_results": {"notes": ["The relaxed crystal is itself among the listed phases, one from Alexandria.", "No lower state came from starting with parallel spins."]}, "run_times": {"relaxation_and_ground_state": ["The learned potential PET-MAD, first guess at the structure, which DFT may not use (8 atoms): 14 s on 4 vCPUs (AMD EPYC).", "Our DFT code, r²SCAN single point, 5 runs (8 atoms): from 4 s (294 k-points, light settings) to 19 s (810 k-points) on 4 vCPUs, summing to 53 s.", "Our DFT code, r²SCAN relaxation, 2 runs (8 atoms): 35 s (810 k-points, 4 steps) and 47 s (336 k-points, 5 steps) on 4 vCPUs.", "Our DFT code, r²SCAN single point with band energies (8 atoms, 392 k-points, bands at 366 k-points): 7 s on 16 vCPUs (AMD EPYC).", "Our DFT code, r²SCAN single point with density of states (8 atoms, 160 k-points, 1,280-point k-mesh for the density of states): 39 s on 4 vCPUs (AMD EPYC 7R43).", "Our DFT code, r²SCAN+SOC single point with density of states (8 atoms, 160 k-points, 1,280-point k-mesh for the density of states): 51 s on 4 vCPUs (Intel Xeon 6975P-C).", "Together these used 18 vCPU-minutes."]}}